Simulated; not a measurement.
{"formula": "Ag2TiTe3", "space_group": "C2/m", "property": "band gap", "method": {"name": "HSE06, without phonons or spin–orbit coupling, but for the values that name the coupling", "program": "dft", "known_error": "In our tests on nine compounds of Cu with an early transition metal, HSE06 was usually too wide, by 0.3 eV on average, and in two such oxides of Ag it was within 0.25."}, "notes": ["HSE06's band edges were sought on its k-mesh, at points where the ground state's bands lie at or near their edges, and where its own levels pointed to a narrower gap. So a place that symmetry doesn't fix is usually taken from those bands, and is only rough.", "The change that spin–orbit coupling makes to the gap is from HSE06 made self-consistent with it.", "Coordinates of k are in the reciprocal axes of the conventional cell."], "values": {"band_gap_eV": 0.62, "gap_type": "indirect", "valence_top_at": "near k = (0, 0.17, 0)", "conduction_bottom_at": "zone-boundary point k = (0, 0, 0.5)", "least_direct_gap_eV": 0.87, "least_direct_gap_at": "near k = (0.83, 0, −0.12)", "band_gap_with_spin_orbit_eV": 0.58, "least_direct_gap_with_spin_orbit_eV": 0.8}, "structure": {"cell": {"a": 20.649, "b": 4.11, "c": 7.399, "beta": 90.65}, "sites": [["Ag", "4i", 0.0352, 0, 0.1626], ["Ag", "4i", 0.2924, 0, 0.5467], ["Ti", "4i", 0.3526, 0, 0.9293], ["Te", "4i", 0.1026, 0, 0.8431], ["Te", "4i", 0.2409, 0, 0.191], ["Te", "4i", 0.4216, 0, 0.6256]], "relaxed_in": "r²SCAN+rVV10", "starting_structure": "a calculated one, made by putting other elements into a structure from the Materials Project or the Crystallography Open Database and relaxing it with the learned potential PET-OMat"}, "ground_state": {"method": "r²SCAN+rVV10", "program": "dft", "energy_above_hull_meV_per_atom": 42, "band_gap_eV": 0.18, "band_gap_with_spin_orbit_eV": 0.17, "magnetic_order": "none"}, "notes_on_the_results": {"notes": ["The coupling changes the ground state's gap, and its direct gaps on average, by so little that the bands are taken not to be inverted by it."]}, "run_times": {"this_property": ["HSE06 single point with band energies, 9 runs (12 atoms): from 31 s (15 k-points, bands at 11 k-points) to 2.4 min (36 k-points, bands at 9 k-points) on 16 vCPUs, summing to 10 min.", "HSE06 single point, 3 runs (12 atoms): from 48 s (15 k-points) to 4.5 min (64 k-points) on 16 vCPUs (AMD EPYC), summing to 6.7 min.", "HSE06+SOC single point with band energies, 3 runs (12 atoms, 36 k-points): from 3.9 min (bands at 4 k-points) to 5.7 min (bands at 10 k-points) on 32 vCPUs (AMD EPYC), summing to 15 min.", "Together these used 13 vCPU-hours."]}}